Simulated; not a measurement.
{"film": "NiAl", "face": "NiAl(100)", "precursor": "Ni(CH2CHCH2)2", "co_reactants": ["AlH3(N(CH3)3)"], "about": "A calculated cycle of thermal atomic layer deposition (ALD), in growth on one face of the film itself, so it says nothing of nucleation on another material. Its values are calculated, and use a measurement only where they say so. The precursor and the process may never have been tried, and volatility wasn't calculated. * marks an adsorbed species, (g) a gas and (s) a solid. Formulas show which atoms are joined, and no multiple bonds.", "caveat": "In rev-vdW-DF2's tests of this slab with Cl, CO and an adatom, a finer k-mesh than the energies' moved an energy of adsorption by up to 0.02 eV (1.4%), a wider cell (where the site was the same) by 0.007 eV (0.4%), and more held layers by 0.03 eV (1.9%), where the percentages are of those energies' mean size.", "series": ["Thermal ALD on NiAl(100) with AlH3(N(CH3)3), in which the metal's precursor changes", "Thermal ALD on NiAl(100) from Ni(CH2CHCH2)2, in which the co-reactant changes", "Thermal ALD from Ni(CH2CHCH2)2 and AlH3(N(CH3)3), in which the film or its face changes"], "conditions": "Ni(CH2CHCH2)2 at 10 Pa for 2 s, then AlH3(N(CH3)3) at 100 Pa for 10 s, each followed by 5 s in vacuum.", "method": {"slab": "The slab was cut from the crystal at rev-vdW-DF2's lattice (a = 2.881 Å), and is 8.6 Å thick, with its lowest 57% of atoms held and Al outermost. In rev-vdW-DF2 its surface energy is 26% above that of the lowest face that was tried, (110), at chemical potentials midway between those of the film's equilibria with its two neighbouring solids.", "dft": "Plane-wave PAW DFT in our DFT code. Each adsorbed fragment and each step was calculated alone on a slab about 11 to 14 Å wide. Learned potentials proposed poses and paths, and rev-vdW-DF2 gave the structures and the adsorbates' harmonic vibrations. r²SCAN+rVV10, optB88-vdW and RPBE are single points on those. optB88-vdW is close kin to rev-vdW-DF2, so their agreement shows little. RPBE has no dispersion, and can leave a molecule unbound on those structures, which acts as a false barrier to its landing, so its kinetics means little for bulky precursors.", "network": "The steps were listed by rule: the loss of each ligand, the scissions of small fragments, chosen transfers of H and of ligands, and the ways to volatile products. A step outside that list may be faster. A metal complex or silane that any of our cycles doses is taken only in the pose in which it lands, even where a step makes it on the face. Some have a form that is lower by 0.2 to about 2 eV, so such a step can be far too slow. A larger ligand breaks down only by the one or two routes that a rough search with the learned potential PET-MAD found easiest, and takes H in one order. That choice matters: for one Ru precursor, adding other cycles' carbon fragments cut the growth 7 to 600 times, and the precursor's own deposition thousands of times. The co-reactant by itself runs on all this cycle's steps, which depend on the precursor's ligands, so its own deposit, and whether growth counts as self-limited, can differ greatly between cycles on one face.", "rates": "Harmonic transition-state theory, on the adsorbates' own modes less a saddle's lowest, with those under 50 cm⁻¹ raised to that, and ideal gases with their full entropy. There's no tunnelling, and equivalent paths count once. Diffusion and a molecule's landing in its adsorbed state are assumed to have no barrier. An atom joins or leaves a solid, with no barrier, as a bare adatom. On a flat face a lone one usually lies well above the solid, so the last ligand may leave more easily at a real step or island. A metal atom can also do so with one of the face's O, as at a kink, and in a further run with one halogen. Either can give etching, which may or may not be real. Where DFT's layers of a compound film's own elements, or of Al or Zn, gather into islands, atoms also pass straight between those and the solids, which can speed etching as well as growth, though a step's values are a lone adatom's. Other atoms first have to leave theirs.", "simulation": "Our own mean-field rate equations, with 15 sites a nm² and nothing fitted to measurements, ran from the clean face for up to 100 cycles. Residues can go on building up for thousands, so even a growth that isn't marked as still changing may later fall, or stop. By-products never return, one with a metal, Si or B but no C or H leaves no faster than its vapour pressure in that functional allows (where it isn't also a reactant, and the calculated solids and 100 Pa of O2 can make it up; RPBE's is often many powers of ten above the others', and can give false etching), and the face keeps its structure. In a cycle, residues stay on top and block the face, and a solid that their chemical potentials favour is only noted. The precursor was also run by itself, on the steps that all its cycles on this face share, and once more with its metal's carbides, nitrides, oxides and phosphides free to grow and one atomic layer of the film within reach. Any carbon of its own can also become graphite, with no barrier, in a third such run, and in no other. In those three its own O, and its N except on a nitride, are crowded as its other fragments are. No other solid has a surface of its own, so the model can miss the growth of an oxide that ends a real window. The cycles ended sooner only where they repeated exactly, or were very slow to integrate. Any others are marked as still changing if their deposit varied by over 5% plus 0.005 atoms a nm² in the last 30, unless they swing. A swing's mean can depend on the time steps. The metal and each calculated compound of the film's two elements can grow, with no barrier to nucleation or to mixing, though a bare metal atom reaches a compound only through its pure solid, and one atomic layer of the earlier film can react in each cycle, or in the whole of a reactant's run by itself. Many windows rest on that depth. Bare foreign adatoms that are under 1e-20 a site name no solid, unless the face also holds islands of them, or bare carbon chains.", "crowding": "A fragment's binding weakens as in DFT's layers of it, or of one with the same two or more atoms other than H, and steeply beyond the densest, which a small cell can make too sharp for a large ligand. Any other, and NH3, is raised by the layer's spreading pressure times its van der Waals footprint, and if it's volatile by at most its binding. Any attraction in DFT's layers is left out, unless single atoms gather into islands. A gas with a calculated vapour pressure counts as volatile above 1e-4 Pa, a sharp switch that can itself start or stop the growth. Only this cycle's own layers lend their curves, so another cycle on this face may crowd the same fragment differently. A molecule that may lie on top of the layer takes almost no room, so one that evaporates slowly can pile up past a layer. A metal complex's saddle is raised as its reactants are, and any other by the mean of its two sides. There are no hydrogen bonds between unlike species, so NH3 and H2O are hindered too much. In 5678 of our rev-vdW-DF2 calculations of a fragment or a saddle in a layer of another, made after this rule was chosen, the mean rise was 0.52 eV, and 0.80 eV by this rule, whose mean error was 0.50 eV (77% of the rises' mean size). 40% of those layers were of O, CO, Cl or F, and 75% on pure metals. A full layer can jam, since a step's products need their whole size in it, which can give a false lack of growth. Growth can be very sensitive to those sizes: making one residue 7% smaller cut one cycle's a hundredfold, and giving fragments that differ only in H their own sizes, in place of one, moved some onsets by over 200 K, in several functionals alike. The model also assumes that H crowds only H, that bare metal atoms crowd only each other, that a co-reactant's own O, N, halogen, Si, B, Al or Zn species crowd only each other (but for O beside a halide or oxide precursor), and that all the rest crowd each other. In DFT's layers those groups do crowd each other. The assumption stands in for a real layer's defects and for reactions on top of it, so the groups' amounts can add up to more than a real face holds. One further run has a single group. Where a layer was calculated in two cells, and its lone fragment binds more strongly in the wider one than in the narrower, that gain is left out, as is any smaller repulsion. Once off its Al, the alane's amine is crowded with the precursor's residues, on its own layer's curve, but is raised by at most its binding."}, "checks_against_measurements": ["This model missed our pass mark against published processes (70% of each outcome right, and temperatures within 50 K, better than guessing their median and 75% in order). So did an earlier version, whose cases guided its changes. It ran at its own doses, on flat faces, and is fitted to no case, but wasn't built blind to any. Growth counted, self-limited or not, at any temperature that the paper tried, unless one foreign solid stayed favoured. The figures are rev-vdW-DF2's. Its new cases are too few for a pass. Of 6 processes that grew the metal, it grew it in 3, but all of those are just old cases with one more dose. In 6 that grew an oxide or a nitride, it grew no metal, but nothing else either. For 7 precursors, its temperatures of decomposition were a mean 219 K from the published ones (42% of the absolute temperature; +162 K with its sign), or 120 K (23%; +40 K) if their carbon can become graphite, against 85 K for guessing their median. Many of the published ones are only upper bounds, and one is disputed. On the old cases, which are no test of the changes, it grew the metal in 19 of the 24 that did (RPBE in 4, and rev-vdW-DF2 in 2 if every adsorbate crowds every other), and wrongly in 3 of the 11 that didn't. It was off by 78 K (16%; +58 K) in 18 lowest reported temperatures of growth, against 47 K for guessing, and by 267 K (50%; +255 K) in 8 of decomposition, or 126 K (24%; +37 K) with graphite, against 86 K. Temperatures outside 50 to 650 °C count as those ends, and without graphite 9 of the 15 precursors didn't decompose below 650 °C. Most of the processes that grew the metal burn the ligands of Ru, Rh or Ir, and none confirms the model's growth from a chloride, or of a silicide or an aluminide.", "The model also missed our pass mark on published processes for Co, Cu, Ni, Pt, W and four nitrides, with no silicide or aluminide among them. They were listed beforehand, but the model was then changed after runs on closely related cycles, and a few weren't calculated. In rev-vdW-DF2 it grew the metal in 13 of 15 that did (7 if every adsorbate crowds every other, and 4 in RPBE), though two of those were only a Cu precursor's own decomposition. The count stayed at 13 until more of nitrogen's steps were added, which made it 14, but that came after these results had been seen, so the gain is no test. It grew the metal in just 2 of 12 more that had been set aside as poorer tests. It grew a conducting nitride in 2 of 10 that did, and only from 450 °C. Of 28 that gave an oxide, another nitride or nothing, it wrongly grew the conductor in 11 (4 with that crowding), and nothing in 14. With O₂ or O₃ as the only co-reactant, all 12 processes of Co, Cu, Ni and W really gave oxides, but it gave the metal in 7. It was off by a mean 122 K (23% of the absolute temperature; +89 K with its sign) in 11 lowest reported temperatures of growth, most of all on the nitrides, against 79 K for guessing their median. In 11 temperatures of decomposition, many only bounds and none on Cu or Ni, it was off by 264 K (51%; +264 K), or 135 K (26%; +84 K) with graphite, against 66 K. Those figures count as 650 °C the 2 that didn't grow below that, and the 7 that didn't decompose (1 with graphite).", "Against the tabulated enthalpies of 26 whole reactions of 12 precursors (halides, carbonyls and RuO₄), for each molecule of precursor, the mean absolute error was 1.57 eV (47% of the mean size) in rev-vdW-DF2, 1.59 (47%) in r²SCAN+rVV10, 1.94 (57%) in optB88-vdW and 1.76 (52%) in RPBE. Every one was too far uphill in every method, so the methods' spread doesn't show this error. VASP repeated three of them in all but RPBE, and was a further 0.05 to 0.36 eV uphill (2% to 13% of the error). In rev-vdW-DF2, 93 differences between them of over 0.3 eV (5.1 on average) were 15% off, and 95% had the right sign. So rev-vdW-DF2 missed our pass mark (0.5 eV and 15%). For 3 that burn two precursors' ligands, the mean absolute error was 5.53 eV (8.9% of the mean size) in rev-vdW-DF2, 4.46 (7.1%) in r²SCAN+rVV10, 5.67 (9.1%) in optB88-vdW and 4.88 (7.8%) in RPBE. So rev-vdW-DF2 missed our pass mark (the same).", "Against 15 barriers of small molecules on Ru, Rh, Ir and NiAl, derived from measurements (three are those of functionals that match molecular beams, one of them RPBE), the mean absolute error was 0.41 eV (46% of the mean size) in rev-vdW-DF2, 0.50 (55%) in r²SCAN+rVV10, 0.35 (39%) in optB88-vdW and 0.16 (18%) in RPBE. On average rev-vdW-DF2 put the 7 from the gas 0.56 eV (77%) too low, the 5 splittings on the surface 0.29 eV (31%) too low and the 3 recombinations 0.28 eV (22%) too high. In rev-vdW-DF2, 29 differences between them of over 0.2 eV (0.87 on average) were 58% off, and 86% had the right sign. So rev-vdW-DF2 missed our pass mark (0.2 eV and 25%, with differences under 50% off and 85% right in sign). RPBE met it. Trends between faces are barely tested. No measured case had a halogen, a precursor or a large ligand, or was on Mo or a silicide.", "Against 9 binding energies of H, O and small molecules on Ru, Rh and Ir, derived from measurements, the mean absolute error was 0.33 eV (29% of the mean size) in rev-vdW-DF2, 0.49 (43%) in r²SCAN+rVV10, 0.33 (29%) in optB88-vdW and 0.29 (25%) in RPBE. In rev-vdW-DF2, all of them were too strong. RPBE's error is mostly that of NH₃ and two alkanes, which it binds too weakly or not at all. In rev-vdW-DF2, 7 differences between them of over 0.2 eV (0.61 on average) were 25% off, and 100% had the right sign. So rev-vdW-DF2 missed our pass mark (0.2 eV and 25%, with differences under 50% off and 85% right in sign). Trends between faces are barely tested. No measured case had a halogen, a precursor or a large ligand, or was on Mo or a compound."], "this_network": {"fragments": 62, "steps": {"with a saddle": 91, "with no saddle on their lowest proposed path": 1, "with an estimated top": 4}, "layers": 15}, "how_steps_are_given": "Each functional's list is the reaction energy and the barrier (electronic, in eV), and log10 of the rate constant per second at 200, 300 and 400 °C. All are for the bare face, and count from reactants that lie apart, so crowding changes them. A rate is the constant times each reactant's coverage, and a landing's is for one site at its dose's pressure. The bonds and the prefactor are rev-vdW-DF2's, and the prefactor goes with the electronic barrier at 300 °C. The lists of fastest steps rank only scissions, chosen transfers and desorption, and not additions or most other reverse steps, which may be faster.", "cycle": {"simulation": "rev-vdW-DF2's at 50 °C", "outcome": "growth, off the film's composition; the co-reactant by itself, from the clean face, goes on depositing its own metal", "its last cycle's balance for each Ni atom, to two figures, without traces but with side reactions, which an endless supply of gas can make huge": "6 AlH3(N(CH3)3)(g) + Ni(CH2CHCH2)2(g) → 0.99 NiAl3(s) + 1.1 Al(s) + 2 AlH2(CH2CHCH2)(g) + 6 N(CH3)3(g) + 7 H2(g)", "doubt": "For its gases to leave at 50 °C, the model's crowding has to weaken their binding: AlH2(CH2CHCH2)'s by at least 2.0 eV. On a real face they may stay, or react in another way.", "route": "One closed route along that cycle's net flows, for one unit of NiAl3. Others run beside it, so its net reaction needn't be the balance.", "net": {"reaction": "5 AlH3(N(CH3)3)(g) + Ni(CH2CHCH2)2(g) → NiAl3(s) + 2 AlH2(CH2CHCH2)(g) + 5 N(CH3)3(g) + 11/2 H2(g)", "electronic energy, and free energy at 200, 300 and 400 °C with each gas at 1 bar, in eV": {"rev-vdW-DF2": [-0.69, -5.01, -5.84, -6.67], "r²SCAN+rVV10": [-0.52, -4.84, -5.67, -6.5], "optB88-vdW": [-0.03, -4.36, -5.19, -6.02], "RPBE": [-1.67, -5.99, -6.82, -7.65]}, "agreement": "The functionals agree on the sign at 300 °C, where they differ by up to 1.63 eV, or 28% of its mean size.", "by_other_methods": {"about": "Enthalpy at 298 K, partly from measurement. The gases and the solid's free atoms are in each method, in Gaussians, with rev-vdW-DF2's vibrations. The atoms condense by their elements' measured enthalpies of sublimation (CRC Handbook, 2000), and a compound forms from its elements in rev-vdW-DF2. It has no spin–orbit coupling, whose lowering of a heavy atom would put deposition further downhill. No rate or simulation uses it. Against the tabulated enthalpies of 12 reductions of gaseous halides and oxides by H₂, the mean absolute error was 0.46 eV (20% of the mean size) in ωB97M-V, 0.55 (23%) in ωB97M(2) and 0.35 (15%) in CCSD(T). So ωB97M-V missed our pass mark (0.5 eV and 15%). On the 26 reactions by which the slabs' methods were checked, the mean absolute error was 0.72 eV (21% of the mean size) in ωB97M-V, 0.85 (25%) in ωB97M(2) and 0.32 (9.4%) in CCSD(T). On the 3 that burn ligands, the mean absolute error was 1.68 eV (2.7% of the mean size) in ωB97M-V, 1.68 (2.7%) in ωB97M(2) and 0.32 (2.1%) in CCSD(T) (on the 1 that gave a value). No scored case had Rh or Ir. The double hybrid ωB97M(2) can break down on Ni and Co complexes: it gives 4.0 eV for Ni(CO)4 → Ni + 4 CO, over twice CCSD(T)'s 1.9. No scored case had Co.", "enthalpy_at_25_°C_eV": {"CCSD(T)": 0.1, "ωB97M-V": -0.77, "ωB97M(2)": 1.13}}}, "doses": [{"dose": "Ni(CH2CHCH2)2", "sum": "Ni(CH2CHCH2)2(g) + 5 Al* + 4 H* → NiAl3(s) + 2 AlH2(CH2CHCH2)*", "steps": [{"step": "Ni(CH2CHCH2)2(g) → Ni(CH2CHCH2)2*", "rev-vdW-DF2": [-3.7, 0.0, 3.8, 3.8, 3.8], "r²SCAN+rVV10": [-3.99, 0.0, 3.8, 3.8, 3.8], "optB88-vdW": [-3.73, 0.0, 3.8, 3.8, 3.8], "RPBE": [-2.12, 0.0, 3.8, 3.8, 3.8]}, {"step": "Ni(CH2CHCH2)2* → Ni(CH2CHCH2)* + CH2CHCH2*", "times": "2", "rev-vdW-DF2": [-1.14, 0.0, 13.0, 13.1, 13.1], "r²SCAN+rVV10": [-1.11, 0.0, 13.0, 13.1, 13.1], "optB88-vdW": [-1.18, 0.0, 13.0, 13.1, 13.1], "RPBE": [-1.3, 0.0, 13.0, 13.1, 13.1], "bonds_at_the_saddle": "Ni–C 2.76 Å", "log10_prefactor": 13.1}, {"step": "Ni(CH2CHCH2)* → Ni(CH2CHCH)* + H*", "rev-vdW-DF2": [-0.04, 0.85, 5.7, 7.0, 7.9], "r²SCAN+rVV10": [-0.02, 0.91, 5.0, 6.4, 7.4], "optB88-vdW": [-0.12, 0.84, 5.7, 7.0, 7.9], "RPBE": [-0.03, 0.93, 4.8, 6.2, 7.3], "bonds_at_the_saddle": "C–H 1.66 Å", "log10_prefactor": 14.4}, {"step": "Ni(CH2CHCH)* → Ni* + CH2CHCH*", "rev-vdW-DF2": [-0.01, 0.45, 8.5, 9.3, 9.9], "r²SCAN+rVV10": [0.32, 0.66, 6.3, 7.5, 8.3], "optB88-vdW": [-0.15, 0.37, 9.4, 10.0, 10.5], "RPBE": [-0.01, 0.5, 8.0, 8.9, 9.5], "bonds_at_the_saddle": "Ni–C 2.71 Å", "log10_prefactor": 13.3}, {"step": "Ni(CH2CHCH2)* + CH2CHCH* → Ni(CH2CHCH2)(CH2CHCH)*", "rev-vdW-DF2": [0.4, 1.05, 2.5, 4.4, 5.7], "r²SCAN+rVV10": [0.3, 1.16, 1.4, 3.5, 5.0], "optB88-vdW": [0.42, 0.97, 3.4, 5.1, 6.4], "RPBE": [0.49, 1.08, 2.2, 4.1, 5.5], "bonds_at_the_saddle": "Ni–C 2.94 Å", "log10_prefactor": 13.6}, {"step": "Ni(CH2CHCH2)(CH2CHCH)* + H* → Ni(CH2CHCH2)2*", "rev-vdW-DF2": [0.74, 1.5, -2.5, 0.3, 2.2], "r²SCAN+rVV10": [0.78, 1.52, -2.8, 0.0, 2.0], "optB88-vdW": [0.82, 1.6, -3.7, -0.7, 1.4], "RPBE": [0.73, 1.53, -2.9, -0.1, 1.9], "bonds_at_the_saddle": "C–H 1.62 Å", "log10_prefactor": 13.4}, {"step": "Al* + CH2CHCH2* → Al(CH2CHCH2)*", "times": "2", "rev-vdW-DF2": [0.86, 1.17, 1.1, 3.4, 4.9], "r²SCAN+rVV10": [0.84, 1.23, 0.4, 2.8, 4.4], "optB88-vdW": [0.92, 1.17, 1.0, 3.3, 4.9], "RPBE": [0.96, 0.96, 3.0, 4.8, 6.1], "bonds_at_the_saddle": "Al–C 2.74 Å", "log10_prefactor": 13.6}, {"step": "Al(CH2CHCH2)* + H* → AlH(CH2CHCH2)*", "times": "2", "rev-vdW-DF2": [0.14, 0.57, 7.3, 8.4, 9.2], "r²SCAN+rVV10": [0.19, 0.66, 6.5, 7.7, 8.6], "optB88-vdW": [0.11, 0.58, 7.2, 8.3, 9.1], "RPBE": [0.12, 0.4, 9.2, 9.9, 10.5], "bonds_at_the_saddle": "Al–H 2.94 Å", "log10_prefactor": 13.4}, {"step": "AlH(CH2CHCH2)* + H* → AlH2(CH2CHCH2)*", "times": "2", "rev-vdW-DF2": [0.05, 0.5, 8.2, 9.1, 9.7], "r²SCAN+rVV10": [-0.04, 0.54, 7.7, 8.7, 9.4], "optB88-vdW": [0.11, 0.53, 7.8, 8.8, 9.5], "RPBE": [-0.01, 0.48, 8.5, 9.3, 10.0], "bonds_at_the_saddle": "Al–H 3.30 Å", "log10_prefactor": 13.5}, {"step": "Ni* → Ni(s)", "reaction_energy_eV": {"rev-vdW-DF2": 0.21, "r²SCAN+rVV10": -0.05, "optB88-vdW": 0.28, "RPBE": 0.38}}, {"step": "1/3 Ni(s) + Al* → 1/3 NiAl3(s)", "times": "3", "reaction_energy_eV": {"rev-vdW-DF2": -0.03, "r²SCAN+rVV10": -0.04, "optB88-vdW": 0.03, "RPBE": -0.04}}]}, {"dose": "AlH3(N(CH3)3)", "sum": "5 AlH3(N(CH3)3)(g) + 2 AlH2(CH2CHCH2)* → 2 AlH2(CH2CHCH2)(g) + 5 Al* + 5 N(CH3)3(g) + 11/2 H2(g) + 4 H*", "steps": [{"step": "AlH3(N(CH3)3)(g) → AlH3(N(CH3)3)*", "times": "5", "rev-vdW-DF2": [-2.79, 0.0, 4.9, 4.9, 4.9], "r²SCAN+rVV10": [-3.17, 0.0, 4.9, 4.9, 4.9], "optB88-vdW": [-2.75, 0.0, 4.9, 4.9, 4.9], "RPBE": [-1.94, 0.0, 4.9, 4.9, 4.9]}, {"step": "AlH3(N(CH3)3)* → AlH3* + N(CH3)3*", "times": "5", "rev-vdW-DF2": [0.12, 1.04, 3.9, 5.7, 7.0], "r²SCAN+rVV10": [0.23, 1.27, 1.5, 3.7, 5.3], "optB88-vdW": [0.12, 1.02, 4.1, 5.9, 7.1], "RPBE": [0.3, 0.79, 6.5, 7.9, 8.8], "bonds_at_the_saddle": "Al–N 3.63 Å", "log10_prefactor": 14.9}, {"step": "AlH2(CH2CHCH2)* → AlH2(CH2CHCH2)(g)", "times": "2", "rev-vdW-DF2": [3.29, 3.29, -15.7, -9.6, -5.4], "r²SCAN+rVV10": [3.58, 3.58, -18.8, -12.2, -7.6], "optB88-vdW": [3.28, 3.28, -15.6, -9.5, -5.3], "RPBE": [2.31, 2.31, -5.3, -1.0, 1.9], "log10_prefactor": 19.3}, {"step": "N(CH3)3* → N(CH3)3(g)", "times": "5", "rev-vdW-DF2": [1.19, 1.19, 5.3, 7.2, 8.6], "r²SCAN+rVV10": [1.28, 1.28, 4.3, 6.4, 7.9], "optB88-vdW": [1.25, 1.25, 4.6, 6.7, 8.2], "RPBE": [0.35, 0.35, 13.0, 13.1, 13.1], "log10_prefactor": 17.7}, {"step": "AlH3* → AlH2* + H*", "times": "5", "rev-vdW-DF2": [-0.01, 0.4, 9.6, 10.3, 10.8], "r²SCAN+rVV10": [0.04, 0.5, 8.5, 9.4, 10.1], "optB88-vdW": [-0.06, 0.4, 9.6, 10.3, 10.8], "RPBE": [-0.16, 0.39, 9.7, 10.4, 10.9], "bonds_at_the_saddle": "Al–H 2.92 Å", "log10_prefactor": 13.8}, {"step": "AlH2* → AlH* + H*", "times": "5", "rev-vdW-DF2": [-0.29, 0.29, 9.9, 10.4, 10.7], "r²SCAN+rVV10": [-0.25, 0.37, 9.1, 9.7, 10.2], "optB88-vdW": [-0.33, 0.31, 9.7, 10.2, 10.6], "RPBE": [-0.35, 0.41, 8.6, 9.3, 9.8], "bonds_at_the_saddle": "Al–H 2.90 Å", "log10_prefactor": 13.0}, {"step": "AlH* → Al* + H*", "times": "5", "rev-vdW-DF2": [-0.28, 0.42, 8.7, 9.4, 10.0], "r²SCAN+rVV10": [-0.34, 0.47, 8.2, 9.1, 9.7], "optB88-vdW": [-0.27, 0.46, 8.3, 9.1, 9.7], "RPBE": [-0.15, 0.58, 7.0, 8.1, 8.8], "bonds_at_the_saddle": "Al–H 2.79 Å", "log10_prefactor": 13.2}, {"step": "2 H* → H2*", "times": "11/2", "rev-vdW-DF2": [1.0, 1.2, 0.7, 2.9, 4.5], "r²SCAN+rVV10": [1.13, 1.35, -0.9, 1.6, 3.4], "optB88-vdW": [1.28, -0.2, 2.2, 3.9], "RPBE": [0.84, 1.16, 1.1, 3.3, 4.8], "bonds_at_the_saddle": "H–H 0.83 Å", "log10_prefactor": 13.5}, {"step": "H2* → H2(g)", "times": "11/2", "rev-vdW-DF2": [0.04, 0.04, 11.3, 11.2, 11.1], "r²SCAN+rVV10": [0.03, 0.03, 11.4, 11.3, 11.2], "optB88-vdW": [0.05, 0.05, 11.2, 11.1, 11.0], "RPBE": [0.0, 0.0, 11.7, 11.5, 11.4], "log10_prefactor": 11.5}]}]}, "competing_reactions": {"fastest_steps_of_each_reactant_and_ligand": {"Ni(CH2CHCH2)2*": [{"step": "Ni(CH2CHCH2)2* → Ni(CH2CHCH2)* + CH2CHCH2*", "values": "as above"}, {"step": "Ni(CH2CHCH2)2* → Ni(CH2CHCH2)(CH2CHCH)* + H*", "rev-vdW-DF2": [-0.74, 0.75, 6.8, 7.9, 8.8], "r²SCAN+rVV10": [-0.78, 0.74, 6.8, 8.0, 8.8], "optB88-vdW": [-0.82, 0.78, 6.5, 7.7, 8.6], "RPBE": [-0.73, 0.81, 6.2, 7.5, 8.4], "bonds_at_the_saddle": "C–H 1.62 Å", "log10_prefactor": 14.5}, {"step": "Ni(CH2CHCH2)2* + H* → Ni(CH2CHCH2)* + CH3CHCH2*", "note": "Its top isn't a converged saddle, but is held where a learned potential's was.", "rev-vdW-DF2": [-0.81, 2.7, 4.7, 6.2], "r²SCAN+rVV10": [-0.76, 1.16, 1.7, 3.9, 5.5], "optB88-vdW": [-0.8, 1.04, 3.0, 5.0, 6.4], "RPBE": [-1.13, 0.86, 4.8, 6.5, 7.7], "log10_prefactor": 14.1}, {"step": "Ni(CH2CHCH2)2* → Ni(CH2CHCH2)2(g)", "rev-vdW-DF2": [3.7, 3.7, -20.7, -13.8, -9.0], "r²SCAN+rVV10": [3.99, 3.99, -23.8, -16.4, -11.2], "optB88-vdW": [3.73, 3.73, -21.1, -14.1, -9.3], "RPBE": [2.12, 2.12, -3.9, 0.1, 2.8], "log10_prefactor": 18.7}], "AlH3(N(CH3)3)*": [{"step": "AlH3(N(CH3)3)* → AlH2(N(CH3)3)* + H*", "rev-vdW-DF2": [0.07, 0.52, 8.4, 9.3, 9.9], "r²SCAN+rVV10": [0.14, 0.6, 7.5, 8.5, 9.3], "optB88-vdW": [0.06, 0.53, 8.3, 9.2, 9.8], "RPBE": [0.02, 0.51, 8.5, 9.4, 10.0], "bonds_at_the_saddle": "Al–H 2.87 Å", "log10_prefactor": 13.8}, {"step": "AlH3(N(CH3)3)* → AlH3* + N(CH3)3*", "values": "as above"}, {"step": "AlH3(N(CH3)3)* → AlH3(N(CH3)3)(g)", "rev-vdW-DF2": [2.79, 2.79, -11.0, -6.0, -2.5], "r²SCAN+rVV10": [3.17, 3.17, -15.0, -9.3, -5.3], "optB88-vdW": [2.75, 2.75, -10.6, -5.7, -2.2], "RPBE": [1.94, 1.94, -1.9, 1.5, 3.9], "log10_prefactor": 18.6}], "CH2CHCH2*": [{"step": "CH2CHCH2* → CH2CHCH* + H*", "rev-vdW-DF2": [-0.01, 1.28, 1.6, 3.7, 5.2], "r²SCAN+rVV10": [0.04, 1.34, 1.0, 3.2, 4.8], "optB88-vdW": [-0.06, 1.29, 1.4, 3.6, 5.1], "RPBE": [0.08, 1.29, 1.5, 3.6, 5.1], "bonds_at_the_saddle": "C–H 1.57 Å", "log10_prefactor": 15.0}], "N(CH3)3*": [{"step": "N(CH3)3* → N(CH3)3(g)", "values": "as above"}, {"step": "N(CH3)3* → CH3N(CH2)CH3* + H*", "rev-vdW-DF2": [-0.71, 1.11, 2.6, 4.4, 5.6], "r²SCAN+rVV10": [-0.79, 1.12, 2.5, 4.3, 5.5], "optB88-vdW": [-0.77, 1.17, 2.0, 3.8, 5.1], "RPBE": [-0.56, 1.29, 0.7, 2.8, 4.2], "bonds_at_the_saddle": "C–H 1.49 Å", "log10_prefactor": 14.1}]}, "the_precursor_alone": {"about": "One dose and purge of the precursor on the clean face at 400 °C, in rev-vdW-DF2's simulation.", "gases_given_off_less_taken_up_per_nm2": {"H2(g)": 5.0, "Ni(CH2CHCH2)2(g)": -3.4, "CH3CHCH2(g)": 0.044}, "left_on_each_nm2": {"Ni*": 5.2, "CHCHCH*": 5.0, "Al(CH2CHCH2)*": 1.9}, "one_of_its_routes": "Ni(CH2CHCH2)2(g) → Ni* + 2 CHCHCH* + 2 H2(g)", "steps": [{"step": "Ni(CH2CHCH2)2(g) → Ni(CH2CHCH2)2*", "values": "as above"}, {"step": "Ni(CH2CHCH2)2* → Ni(CH2CHCH2)* + CH2CHCH2*", "values": "as above"}, {"step": "Ni(CH2CHCH2)* → Ni(CH2CHCH)* + H*", "values": "as above"}, {"step": "Ni(CH2CHCH)* → Ni* + CH2CHCH*", "values": "as above"}, {"step": "CH2CHCH2* → CH2CHCH* + H*", "values": "as above"}, {"step": "CH2CHCH* → CHCHCH* + H*", "times": "2", "rev-vdW-DF2": [-0.62, 0.88, 5.4, 6.9, 7.9], "r²SCAN+rVV10": [-0.79, 0.89, 5.3, 6.8, 7.8], "optB88-vdW": [-0.67, 0.88, 5.5, 6.9, 7.9], "RPBE": [-0.6, 0.88, 5.4, 6.9, 7.9], "bonds_at_the_saddle": "C–H 1.64 Å", "log10_prefactor": 14.6}, {"step": "2 H* → H2*", "times": "2", "values": "as above"}, {"step": "H2* → H2(g)", "times": "2", "values": "as above"}]}, "by_thermodynamics": {"about": "Each reactant's most favourable overall reaction by itself or with the film, whatever its rate, among the calculated solids and this network's gases, by rev-vdW-DF2's free energy at 300 °C.", "Ni(CH2CHCH2)2": {"reaction": "3/2 NiAl(s) + Ni(CH2CHCH2)2(g) → 1/2 Ni5Al3(s) + 7/2 C(s) + 5/2 CH4(g)", "electronic energy, and free energy at 200, 300 and 400 °C with each gas at 1 bar, in eV": {"rev-vdW-DF2": [-4.17, -4.91, -5.05, -5.19], "r²SCAN+rVV10": [-4.21, -4.95, -5.09, -5.23], "optB88-vdW": [-4.21, -4.95, -5.1, -5.23], "RPBE": [-3.55, -4.29, -4.43, -4.57]}, "agreement": "The functionals agree on the sign at 300 °C, where they differ by up to 0.67 eV, or 14% of its mean size."}, "AlH3(N(CH3)3)": {"reaction": "AlH3(N(CH3)3)(g) → AlN(s) + 3 CH4(g)", "electronic energy, and free energy at 200, 300 and 400 °C with each gas at 1 bar, in eV": {"rev-vdW-DF2": [-4.87, -5.97, -6.21, -6.44], "r²SCAN+rVV10": [-5.29, -6.39, -6.63, -6.86], "optB88-vdW": [-4.94, -6.04, -6.27, -6.5], "RPBE": [-4.98, -6.09, -6.32, -6.55]}, "agreement": "The functionals agree on the sign at 300 °C, where they differ by up to 0.42 eV, or 7% of its mean size."}}, "decomposition_in_the_gas": {"method": "Single points in Gaussian bases in our DFT code, on PBE0-D3(BJ) structures, for the single steps that a search with the learned potential OrbMol-v2 found likeliest. Saddles have transition-state theory's rates, and bonds that break without one a ceiling, from rejoining at every collision. The rates are for 10 Pa of the vapour in 100 Pa of N2, and are forward ones alone, so less is lost where the products rejoin. Surfaces, chains and routes of several steps aren't counted, and can be far faster. Against 5 measured rates of silanes' and aluminium alkyls' eliminations at high pressure, the rates were off by a mean factor of 18.1 in ωB97M-V, 19.8 in PBE0-D3(BJ) and 86.0 in r²SCAN-D4. As free-energy barriers, in ωB97M-V, 8 differences between them of over 0.2 eV (0.68 on average) were 29% off, and 100% had the right sign. So ωB97M-V missed our pass mark (tenfold, with differences under 50% off and 85% right in sign). No transition metal's rate was checked, nor the slowing at low pressure. These rates aren't in the simulation.", "Ni(CH2CHCH2)2": {"fastest_at_400_°C": "Ni(CH2CHCH2)2 → Ni + CH2CHCH2CH2CHCH2", "doubts": ["Some of these results are doubtful; see the notes after them."], "log10 of a ceiling on the calculated channels' forward rate per second at 200, 300 and 400 °C": {"ωB97M-V": [-9.1, -4.5, -1.2], "PBE0-D3(BJ)": [-11.0, -6.0, -2.5], "r²SCAN-D4": [-18.6, -11.8, -7.0], "ωB97M(2)": [-25.7, -17.7, -12.1], "CCSD(T)": [-18.4, -12.1, -7.7]}, "notes_on_the_results": {"doubts": ["The fastest channel, Ni(CH2CHCH2)2 → Ni + CH2CHCH2CH2CHCH2, needs a change of spin, so its real rate may be lower by many powers of ten.", "ωB97M-V's energy of Ni(CH2CHCH2)2 → Ni + CH2CHCH2CH2CHCH2 is 84 kJ/mol below CCSD(T)'s 334 (both electronic), so the main value is unsure.", "The energy of Ni(CH2CHCH2)2 → Ni + CH2CHCH2CH2CHCH2 by ωB97M(2) lies 66 kJ/mol outside the other functionals' 250 to 357 (all electronic). Either side may be wrong."]}}, "AlH3(N(CH3)3)": {"fastest_at_400_°C": "AlH3(N(CH3)3) → AlH3 + N(CH3)3", "log10 of a ceiling on the calculated channels' forward rate per second at 200, 300 and 400 °C": {"ωB97M-V": [2.3, 4.2, 5.3], "PBE0-D3(BJ)": [2.3, 4.2, 5.3], "r²SCAN-D4": [2.0, 4.1, 5.2], "ωB97M(2)": [2.2, 4.2, 5.3], "CCSD(T)": [2.1, 4.1, 5.3]}}}}, "simulated_growth": {"about": "Simulated every 25 °C. Growth is the metal's atoms a nm² in the last cycle, and counts from 0.15. It's unlimited, as in chemical vapour deposition, if it's over 30 or if a dose of the precursor by itself still deposits over a quarter as much after 200 to 1,900 s of it, on the shared steps, which lack any traps or routes that this cycle's add. That deposit may then still be changing, by tenfold or more. What one reactant deposits otherwise is named at about that share, and etching is a net loss of the metal. Such rates assume an endless supply of gas. Self-limited growth needn't be saturated, since the cycle may clear the residues that stop a reactant by itself. A window is where growth is self-limited, the metal's share of the deposit is within 9 at.% of the film's, the precursor doesn't go on depositing with its residues, and no foreign solid is named. One is named only if it's favoured at the end of every dose (in unlimited growth, of the precursor's), among the elements and the incomplete set of compounds, nearly all binary, that were calculated. The face also has to hold over one atom a nm² of each of its foreign elements, even if only in whole ligands, so a solid may be favoured within a window too. Of several, the one that gains most for each of its atoms is named, though another may be more stable. Where the cycles swing, and no solid passes that test in all of them, one that passes it in over half of them is named. All four functionals put every checked deposition from a halide, a carbonyl or RuO4 too far uphill, by about half of its enthalpy's mean size, so a lack of growth, or etching, may be false even where they agree.", "doubt": "Any metal from the precursor by itself grows at this compound face's rates, though it would soon cover the face, so such growth may be false. The precursor's carbon has no sink in the model's main runs, so any that stays shuts the face, and limits the growth by assumption. A lack of deposition by the precursor alone, or a window's upper end, is therefore no sign that it's stable. In the other limit, if its carbon can also become graphite with no barrier, which may be too easy, the precursor alone first goes on depositing at 575 °C in rev-vdW-DF2. Only bare C atoms and chains become graphite, so any other fragments can jam the face, and delay that by over 100 K. At 350 to 400 °C in rev-vdW-DF2 the cycles don't settle, but swing, and their mean is given. Such swings need the model's uniform layer, and may not be real. Near or below the simulated amounts of N*, DFT's layers rebuild the face or react, so their saturation is unsure, and a real face may go on reacting.", "rev-vdW-DF2": {"outcomes": {"50 °C": "growth, off the film's composition; the co-reactant by itself, from the clean face, goes on depositing its own metal", "75 °C": "the cycles deposit an excess of the co-reactant's metal, off the film's composition; the co-reactant by itself, from the clean face, goes on depositing its own metal", "100 °C": "the cycles deposit an excess of the co-reactant's metal; the co-reactant by itself, from the clean face, goes on depositing its own metal", "125 °C": "the cycles deposit an excess of the co-reactant's metal, with solid Al4C3 favoured; the co-reactant by itself, from the clean face, goes on depositing its own metal", "150 to 200 °C": "the cycles deposit an excess of the co-reactant's metal, with solid C favoured; the co-reactant by itself, from the clean face, goes on depositing its own metal", "225 °C": "the cycles deposit an excess of the co-reactant's metal, off the film's composition, with solid C favoured", "250 °C": "the cycles deposit an excess of the co-reactant's metal, off the film's composition", "275 to 300 °C": "the cycles deposit an excess of the co-reactant's metal, off the film's composition, with solid AlN favoured", "325 to 600 °C": "the cycles deposit an excess of the co-reactant's metal, off the film's composition, with solid AlN favoured; the co-reactant by itself, from the clean face, goes on depositing its own metal", "625 to 650 °C": "unlimited growth, off the film's composition, with solid C favoured; the co-reactant by itself, from the clean face, goes on depositing its own metal"}, "°C": [100, 150, 200, 250, 300, 350, 400], "Ni in a cycle": [0, 0, 0.043, 1.2, 2.2, 0.73, 1.0], "Al in a cycle": [640, 20000, 320000, 2400000, 5100000, 2000000, 2500000], "Ni from the precursor alone, with no sink for its carbon": [0, 0, 0, 0, 0, 0, 0], "Ni from the precursor alone, if its residues can form solids, and its carbon graphite, with no barrier": [0, 0, 0, 0, 0, 0, 0], "atoms from AlH3(N(CH3)3) alone, in one dose after a long exposure of the clean face": [640, 20000, 70000, 0, 0.011, 58000, 310000], "where_the_layer_swings_from_cycle_to_cycle_so_that_the_last_ones'_mean_is_given": "350 to 400 °C", "C left in broken ligands by its first dose": [14, 14, 14, 14, 15, 15, 15]}, "r²SCAN+rVV10": {"outcomes": {"50 to 75 °C": "no growth of NiAl", "100 to 125 °C": "the cycles deposit an excess of the co-reactant's metal; the co-reactant by itself, from the clean face, goes on depositing its own metal", "150 °C": "the cycles deposit an excess of the co-reactant's metal, with solid Al4C3 favoured; the co-reactant by itself, from the clean face, goes on depositing its own metal", "175 to 250 °C": "the cycles deposit an excess of the co-reactant's metal, with solid C favoured; the co-reactant by itself, from the clean face, goes on depositing its own metal", "275 to 300 °C": "the cycles deposit an excess of the co-reactant's metal, with solid Al4C3 favoured", "325 °C": "the cycles deposit an excess of the co-reactant's metal, off the film's composition, with solid Al4C3 favoured; the co-reactant by itself, from the clean face, goes on depositing its own metal", "350 to 650 °C": "the cycles deposit an excess of the co-reactant's metal, off the film's composition, with solid AlN favoured; the co-reactant by itself, from the clean face, goes on depositing its own metal"}, "°C": [100, 150, 200, 250, 300, 350, 400], "Ni in a cycle": [0.075, 0, 0, 0, 0.12, 2.0, 0.99], "Al in a cycle": [1.2, 47, 1400, 23000, 230000, 1500000, 1100000], "Ni from the precursor alone, with no sink for its carbon": [0, 0, 0, 0, 0, 0, 0], "Ni from the precursor alone, if its residues can form solids, and its carbon graphite, with no barrier": [0, 0, 0, 0, 0, 0, 0], "atoms from AlH3(N(CH3)3) alone, in one dose after a long exposure of the clean face": [0.88, 48, 1300, 6300, 0, 3000, 20000], "still_changing_in_the_last_cycle": "100 °C", "C left in broken ligands by its first dose": [11, 14, 14, 15, 15, 15, 16], "at_75_°C_where_the_cycles_give_no_growth": {"left_on_each_nm2": {"H*": 6.7, "CHCHCH*": 4.6, "AlH3(N(CH3)3)*": 3.7, "Ni*": 0.47}}}, "optB88-vdW": {"outcomes": {"50 °C": "growth, off the film's composition; the co-reactant by itself, from the clean face, goes on depositing its own metal", "75 °C": "the cycles deposit an excess of the co-reactant's metal, off the film's composition; the co-reactant by itself, from the clean face, goes on depositing its own metal", "100 °C": "the cycles deposit an excess of the co-reactant's metal; the co-reactant by itself, from the clean face, goes on depositing its own metal", "125 to 150 °C": "the cycles deposit an excess of the co-reactant's metal, with solid Al4C3 favoured; the co-reactant by itself, from the clean face, goes on depositing its own metal", "175 to 200 °C": "the cycles deposit an excess of the co-reactant's metal, with solid C favoured; the co-reactant by itself, from the clean face, goes on depositing its own metal", "225 °C": "the cycles deposit an excess of the co-reactant's metal, with solid C favoured", "250 °C": "the cycles deposit an excess of the co-reactant's metal, off the film's composition, with solid C favoured", "275 °C": "the cycles deposit an excess of the co-reactant's metal, off the film's composition, with solid Al4C3 favoured", "300 °C": "the cycles deposit an excess of the co-reactant's metal, off the film's composition, with solid Al4C3 favoured; the co-reactant by itself, from the clean face, goes on depositing its own metal", "325 to 600 °C": "the cycles deposit an excess of the co-reactant's metal, off the film's composition, with solid AlN favoured; the co-reactant by itself, from the clean face, goes on depositing its own metal", "625 °C": "the cycles deposit an excess of the co-reactant's metal, off the film's composition, with solid AlN favoured; the co-reactant by itself, from the clean face, goes on depositing its own metal; the precursor by itself deposits more if its residues can form Ni3C (which is unstable to its elements at 300 °C, and so stands for an impure film)", "650 °C": "unlimited growth, off the film's composition, with solid C favoured; the co-reactant by itself, from the clean face, goes on depositing its own metal; the precursor by itself deposits more if its residues can form Ni3C (which is unstable to its elements at 300 °C, and so stands for an impure film)"}, "°C": [100, 150, 200, 250, 300, 350, 400], "Ni in a cycle": [0.14, 0, 0.016, 0.27, 2.8, 1.8, 1.2], "Al in a cycle": [1200, 20000, 120000, 530000, 3000000, 3200000, 2400000], "Ni from the precursor alone, with no sink for its carbon": [0, 0, 0, 0, 0, 0, 0], "Ni from the precursor alone, if its residues can form solids, and its carbon graphite, with no barrier": [0, 0, 0, 0, 0, 0, 0], "atoms from AlH3(N(CH3)3) alone, in one dose after a long exposure of the clean face": [1200, 29000, 230000, 0, 14000, 30000, 150000], "still_changing_in_the_last_cycle": "100 °C", "C left in broken ligands by its first dose": [13, 14, 14, 15, 15, 15, 16]}, "RPBE": {"outcomes": {"50 to 150 °C": "the cycles deposit an excess of the co-reactant's metal; the co-reactant by itself, from the clean face, goes on depositing its own metal", "175 to 225 °C": "the cycles deposit an excess of the co-reactant's metal, with solid C favoured; the co-reactant by itself, from the clean face, goes on depositing its own metal", "250 °C": "the cycles deposit an excess of the co-reactant's metal, off the film's composition, with solid C favoured; the co-reactant by itself, from the clean face, goes on depositing its own metal", "275 °C": "the cycles deposit an excess of the co-reactant's metal, off the film's composition, with solid Al4C3 favoured; the co-reactant by itself, from the clean face, goes on depositing its own metal", "300 to 625 °C": "the cycles deposit an excess of the co-reactant's metal, off the film's composition; the co-reactant by itself, from the clean face, goes on depositing its own metal", "650 °C": "unlimited growth, off the film's composition, with solid C favoured; the co-reactant by itself, from the clean face, goes on depositing its own metal"}, "°C": [100, 150, 200, 250, 300, 350, 400], "Ni in a cycle": [0, 0, 0.028, 0.38, 1.4, 1.9, 2.1], "Al in a cycle": [830, 8100, 70000, 370000, 1000000, 2200000, 3700000], "Ni from the precursor alone, with no sink for its carbon": [0, 0, 0, 0, 0, 0, 0], "Ni from the precursor alone, if its residues can form solids, and its carbon graphite, with no barrier": [0, 0, 0, 0, 0, 0, 0], "atoms from AlH3(N(CH3)3) alone, in one dose after a long exposure of the clean face": [830, 8100, 70000, 370000, 1000000, 2200000, 3700000], "C left in broken ligands by its first dose": [12, 12, 12, 12, 12, 12, 12]}, "rev-vdW-DF2, if every adsorbate crowds every other": {"50 °C": "growth; the co-reactant by itself, from the clean face, goes on depositing its own metal", "75 °C": "no growth of NiAl; the co-reactant by itself, from the clean face, goes on depositing its own metal", "100 °C": "no growth of NiAl, with solid C favoured; a dose converts or removes nearly all of the main solid within reach, so the amounts may depend on that assumed depth; the co-reactant by itself, from the clean face, goes on depositing its own metal", "125 °C": "no growth of NiAl, with solid Al4C3 favoured; the co-reactant by itself, from the clean face, goes on depositing its own metal", "150 to 475 °C": "no growth of NiAl, with solid C favoured; the co-reactant by itself, from the clean face, goes on depositing its own metal", "500 to 525 °C": "growth, off the film's composition, with solid C favoured; the co-reactant by itself, from the clean face, goes on depositing its own metal", "550 to 575 °C": "the cycles deposit an excess of the co-reactant's metal, off the film's composition; the co-reactant by itself, from the clean face, goes on depositing its own metal", "600 to 650 °C": "unlimited growth, off the film's composition, with solid C favoured; the co-reactant by itself, from the clean face, goes on depositing its own metal"}}, "one_simulated_cycle": {"about": "Cycle 100 of rev-vdW-DF2's simulation at 50 °C, on each nm². Only the largest amounts are given.", "doses": [{"dose": "Ni(CH2CHCH2)2", "gases_given_off_less_taken_up": {"N(CH3)3(g)": 1.6, "Ni(CH2CHCH2)2(g)": -1.6, "AlH3(N(CH3)3)(g)": 1.1, "H2(g)": 0.36}, "left_after_its_purge": {"Al*": 10, "H*": 6.1, "CHCHCH*": 4.6, "AlH2(CH2CHCH2)*": 3.1}, "change_in_solids": {"Al(s)": -3.0, "NiAl3(s)": 1.5, "Ni2Al3(s)": 0.023}}, {"dose": "AlH3(N(CH3)3)", "gases_given_off_less_taken_up": {"H2(g)": 11, "AlH3(N(CH3)3)(g)": -10, "N(CH3)3(g)": 7.7, "AlH2(CH2CHCH2)(g)": 3.0, "CH3CHCH2(g)": 0.055}, "left_after_its_purge": {"Al*": 12, "H*": 6.7, "CHCHCH*": 4.6, "AlH3(N(CH3)3)*": 2.7, "AlH*": 1.2, "AlH3*": 0.1}, "change_in_solids": {"Al(s)": 4.7, "NiAl3(s)": 0.042}}]}, "simulated_window_up_to_400_°C": {"rev-vdW-DF2": "none", "r²SCAN+rVV10": "none", "optB88-vdW": "none", "RPBE": "none", "agreement": "No functional has one.", "rev-vdW-DF2, if every adsorbate crowds every other": "none"}}